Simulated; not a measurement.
{"film": "amorphous In–Sn oxide (In:Sn = 1:1)", "defect": "one added H", "method": "Plane-wave PAW DFT in our DFT code, at the one k-point (¼, ¼, ¼) and at the film's own fixed lattice. r²SCAN found the structures, with the middle of a smooth cutoff at 330 eV in the searches and then at 540 eV. HSE06, DD-PBE0 and HISS are single points at those structures, at 510 eV. DD-PBE0 has 1/ε∞ = 0.252 of exact exchange, by the film's calculated ε∞, and HISS is a double range-separated hybrid. An even number of electrons was relaxed without spin, and then tested for a lower magnetic state in r²SCAN, but in the hybrids only at saddles with a narrow gap. \"HSE06, relaxed\" is no single point, but has each structure converged again in HSE06. At each charge DFT relaxed starting structures about the site, and for a full shell that stayed there a learned potential proposed more. The lowest form at the site was taken, which needn't be the lowest in the cell. Where hops were searched, it then settled, step by step, into any lower minimum that it reaches with its electrons kept, either over less than 0.2 eV or, if that minimum is no hop away, by a way no higher than its lowest hop. Values are for the settled form unless they say otherwise. H was searched throughout one sphere, of radius 3.5 Å about an O, so its forms lie at different places. At +1 it's a hydroxyl. At −1 it was searched as H⁻ on metal, and separately as a hydroxyl beside two electrons that metals trap within 4.2 Å of the H, and a level takes the lower of those in each method unless it says otherwise. That second search mostly began by drawing two metals together as the O between them made way, or by making room for a lone pair on any Sn, Sb or Ge. It had no learned potential, hops or settling, so how fast its form arises is unknown, and charge 0 wasn't started from it. A formation energy has the Fermi level at the conduction edge, counts O from ½O₂ and H from ½H₂ at rest, and has Kumagai and Oba's correction for a charge's images. A level (q/q′) is the Fermi level at which those charges tie. Levels are counted from the same method's conduction edge in the perfect cell, with its atoms at rest, so a negative one is in the gap and a positive one in the band. A hop moves an O or H by over 1.5 Å to another site, or changes what an H is bonded to. It keeps any trapped electrons at every minimum and saddle on its way, and in r²SCAN has a barrier back of at least 0.15 eV. Its barrier is r²SCAN's highest saddle over the start, with no zero-point energy or correction for images. Where it has several, those within 0.1 eV of that one were tested too, and some lower ones, as where its prefactor is large. Its rate adds the waiting time over any of them that lengthens the wait by a quarter or more in some method. An untested one may still be the slowest. A rate is along that one way, and counts no time in any minimum but the start. A hop's end may fall further. A single hop may be undone, so these aren't the activation energies of diffusion. Rates are from harmonic transition-state theory with quantum modes and no thermal expansion, times Skodje and Truhlar's tunnelling factor for a parabolic barrier. A prefactor is one saddle's rate divided by exp(−barrier/kT), so it includes the zero-point energy, which the barrier leaves out. Every method's rate has r²SCAN's prefactor, in which any other mode within 15 cm⁻¹ of zero counts as 15. A site that has no such form, as one that traps nothing, has no value. A hop is a site's lowest of its sort in r²SCAN, even where the defect would sooner ionise. A site has no value where none of that sort was converged, and may have none where its search suggests a lower one, so those that have one needn't be typical. Nor has it one in a method in which the hop is shallow, with a filled level at its start or a counted saddle over the conduction edge or within 0.3 eV of it. Two sites of a cell that give the same values, as where they lead to one form, count once. Each quantity is over the sites that have it in all the methods shown, and a method that lacks over a fifth of its sites isn't shown. Sites are grouped by the metals about the vacant site, the hydroxyl's O or the hydride, and for a level about the O that was taken out.", "film's_making": "The film is modelled by 6 cubic and periodic cells of 154 atoms, with no surface and no hydrogen of their own. They're fully oxidised (In at +3, Sn at +4), so no cation dopes them, and they have no carriers. A learned potential cooled each from a melt, at 30 K/ps from 1,900 to 700 K, at no pressure. Its cations began mixed at random, and cells so small can't show whether they would separate. 1 more of this film's cells was dropped for beginning to crystallise. r²SCAN relaxed the cells to zero pressure, though a cube keeps a shear stress, mostly of 1 to 2 GPa, and aged them: it put a vacancy (neutral, and +2) or a proton at each O, or a hydride beside each metal atom, relaxed, undid that and relaxed again, and kept forms that were over 0.04 eV lower with no O–O or metal–metal bond. A wider search can still find lower ones. A sputtered or ALD film isn't made so, and its structure may differ.", "known_errors": {"levels": "A random sample of defects was repeated, across some tens of amorphous oxides of In or Sn with various other cations. At the same structures, 34 r²SCAN levels differed in VASP by 0.03 eV, and 70 formation energies by 0.05 (root mean squares; 2 and 4% of the gap). From each method's conduction edge, 136 levels lay on average 0.53 eV higher in r²SCAN than in the RPA with G₀W₀'s edge, and 0.38 higher in HSE06 (20 and 14% of G₀W₀'s gap). DD-PBE0's and HISS's differed from the RPA's by 2 and 4% of it (root mean squares), though their gaps are 19 and 23% wider. None of those was a one-electron level, or that of a hydroxyl's own search. At 16 sites in ten oxides with other cations than In, Ga and Zn, about 50% more starts were added to r²SCAN's search for a hydroxyl at −1. Fourteen kept their energy within 0.05 eV. One came out 0.09 eV higher, and one 0.74 lower, which lowers its level by about a third of r²SCAN's gap. The following tests are of the same methods in amorphous In–Ga–Zn oxides. At 34 sites r²SCAN's search was repeated with twice the effort and another seed. Of their 60 forms, 49 kept their energy within 0.05 eV. Seven came out lower, by up to 0.4 eV (about 30% of r²SCAN's gap), and four higher, by up to 0.75. Forms in five compositions were relaxed again in cells eight times as large, in r²SCAN at the lower cutoff and with no new search. Some bare vacancies then gave their electrons to the band, and fell by 0.4 to 1.5 eV (30% of r²SCAN's gap or more), so the small cell can hold forms that a film wouldn't. They were all three neutral ones whose filled level lay within 0.3 eV of the conduction edge, three of 13 from there to 0.7, and seven of nine at +1 within 0.6, but none of 13 deeper forms. With electrons kept at the defect, 39 levels moved by 0.05 eV (root mean square; 4% of that gap), and 81 formation energies by 0.06, but 20 others, in which more than five atoms move over 0.5 Å, by 0.18 (15%). Those tests were made before the hydroxyl was searched at −1. With about twice the starts its energy stayed within 0.05 eV at 17 of 24 sites, fell at six, by up to 0.3 eV (about 25% of r²SCAN's gap), and rose at one, by 0.4. A site then also starts from the whole cell's other minima, which lowered about one in eight, by a median of 0.3 eV and up to 1.2. Others may be missed by as much. In cells eight times as large, 20 forms with two electrons trapped beside one H were relaxed again too. Five of the nine whose filled level lay over r²SCAN's conduction edge or within 0.3 eV of it gave them to the band, but none of 11 deeper ones. With their electrons kept, their levels moved by 0.05 eV (root mean square; 3% of r²SCAN's gap). With the hydroxyl, 13 r²SCAN levels differed in VASP by 0.02 eV (2% of the gap), and 11 lay on average 0.57 eV over the RPA's, HSE06's 0.36 over, DD-PBE0's 0.04 under and HISS's 0.06 over (19, 12, 1 and 2% of G₀W₀'s gap). The correction for images puts its whole charge at the H, which by a model of two point charges lowers its level by about 0.02 eV.", "hops": "A random sample of defects was repeated, across some tens of amorphous oxides of In or Sn with various other cations. At the same structures, 55 r²SCAN barriers differed in VASP by 0.04 eV (root mean square; 5% of their mean). Against the RPA at the same structures, 227 barriers differed by 14% of their mean in r²SCAN, 8% in HSE06, 7% in DD-PBE0 and 18% in HISS (root mean squares). On average r²SCAN's were 7% lower, and HISS's 7% higher. The following tests are of the same methods in amorphous In–Ga–Zn oxides, and not in this film. At 34 sites r²SCAN's search was repeated with twice the effort and another seed. Of their 50 lowest barriers, 37 stayed within 0.05 eV. The rest moved by a median of 24%, and three several-fold, mostly as the defect began in another form. At the full cutoff and with opposite finite differences, 12 hops' r²SCAN prefactors moved by 0.08 of a decade (root mean square; 20%), but the harmonic approximation itself wasn't tested. Converged again in cells eight times as large, in r²SCAN at the lower cutoff, 61 barriers moved by 0.10 eV (root mean square; 12% of their mean), and most where the defect rearranges the film widely. Nine more had saddles whose filled level lay over r²SCAN's conduction edge or within 0.3 eV of it, and at least four of those ionised. Even with their electrons kept at the defect, the nine fell by 25% on average (17% in HSE06 at those structures), and two by over 75%. "}, "lab_check": {"levels": "Nothing that this method gives for defects in this film has been checked against measurements. Against six measured amorphous oxides with Sn or Mg, HSE06's gaps were on average 31% too narrow, and HISS's and DD-PBE0's 12 and 15% off (root mean squares). What follows is of the same method in oxides of In, Ga and Zn alone. We found no measured thermodynamic level or formation energy of this defect in an amorphous film, so those and their trends with composition are unchecked. r²SCAN and HSE06 make H a shallow donor in crystalline ZnO, In₂O₃ and β-Ga₂O₃, as H or muonium is observed to be, while DD-PBE0 and HISS put its (+1/−1) level 0.3 eV under β-Ga₂O₃'s conduction edge. In dense amorphous InGaZnO₄ each method makes the lowest H⁺ stabler than the lowest H⁻ up to the conduction edge, in all eight cells, and in HSE06 no neutral atom was stable at any of 58 sites, as measured carriers and muons imply. A hydroxyl beside two trapped electrons, which was searched after that check, is stabler than the cell's lowest H⁺ at the edge in one of them in DD-PBE0 and HISS, and in none in r²SCAN or HSE06. With no bar set, H⁻'s filled level there (at the 50 or so sites where it stood out from the valence band) was on average 27% shallower in HSE06 than a measured state that grows with H but may be OH's, and 3 to 6% deeper in HISS and DD-PBE0. Five of hydrogen's harmonic wavenumbers in crystalline ZnO and In₂O₃ were 5.3% from measured ones in r²SCAN (root mean square, with the stretches' anharmonicity taken out), which just misses our bar of 5%. HSE06's gap of amorphous InGaZnO₄ is 21% under measured ones, and DD-PBE0's and HISS's are 8 to 9% over.", "hops": "Nothing that this method gives for defects in this film has been checked against measurements. Against six measured amorphous oxides with Sn or Mg, HSE06's gaps were on average 31% too narrow, and HISS's and DD-PBE0's 12 and 15% off (root mean squares). What follows is of the same method in oxides of In, Ga and Zn alone. We found no measurement of single hops in a film, or of H⁻'s, so only H⁺'s long-range diffusion was tested. For H⁺ in crystalline In₂O₃, HSE06's diffusivity at 450 °C was 6 times the measured one, within our bar of 30 times, but its activation energy was 44% (0.21 eV) too high, which misses our bar of 25%. In amorphous InGaZnO₄, HSE06's diffusivity (a geometric mean of eight cells) was off from four measured ones by a factor of 12 (from the logarithms' root mean square), within the bar of 30, being about 12 times too low at 100 °C and 19 times too high at 400. Its activation energy was 54% (0.44 eV) over the slope through those four, which misses the bar of 25%, and the other methods' were 46 to 68% over. The search was widened after the first comparison, in which HSE06 had a factor of 14 and 61%. The four are from one study, by way of a later paper's figure, of films rich in H whose ratio we took to be 1:1:1, and don't lie on one line: deuterium's slope up to 200 °C is 0.89 eV, and H's from 300 °C is 1.29. In crystalline ZnO, where we set no bar as measured slopes disagree, HSE06's diffusivity at 300 °C was about 85 times two measured ones, which traps may lower. Models of films' anneals and transistors' drift that were built on like calculations have missed their tests against measurements."}, "density_g/cm³": 6.7, "sites": "12 in 6 cells, each chosen at random, apart from its cell's others", "mean_gap_eV": {"r²SCAN": 1.06, "HSE06": 2.04, "DD-PBE0": 2.75, "HISS": 3.02, "HSE06, relaxed": 2.12}, "sites_that_trap_no_further_electrons_in_r²SCAN,_which_alone_searched_them": 0, "other_sites_by_their_stable_charge_at_the_conduction_edge,_before_any_hop": {"r²SCAN": {"+1": 12}, "HSE06": {"+1": 12}, "DD-PBE0": {"+1": 12}, "HISS": {"+1": 11, "−1": 1}, "HSE06, relaxed": {"+1": 11}}, "sites_whose_lowest_way_out_found_in_r²SCAN_is_to_ionise,_by_charge": {"−1": 8}, "the level (+1/−1) from the conduction edge, in eV": {"sites": 11, "mean": {"r²SCAN": 1.08, "HSE06": 0.93, "DD-PBE0": 0.63, "HISS": 0.63, "HSE06, relaxed": 0.88}, "standard_deviation": {"r²SCAN": 0.18, "HSE06": 0.2, "DD-PBE0": 0.2, "HISS": 0.26, "HSE06, relaxed": 0.19}, "least": {"r²SCAN": 0.73, "HSE06": 0.45, "DD-PBE0": 0.13, "HISS": -0.06, "HSE06, relaxed": 0.41}, "most": {"r²SCAN": 1.31, "HSE06": 1.13, "DD-PBE0": 0.83, "HISS": 0.91, "HSE06, relaxed": 1.08}, "note": "At 9 of those 11 sites it rests on a form that is shallow in r²SCAN, with a filled level over the conduction edge or within 0.3 eV of it, and half or more of such forms ionised in a larger cell of an In–Ga–Zn oxide."}, "the level (+1/−1) from the conduction edge once each charge has made the most downhill of its lowest few hops, if any, in eV": {"sites": 11, "mean": {"r²SCAN": 1.12, "HSE06": 0.97, "DD-PBE0": 0.67, "HISS": 0.67, "HSE06, relaxed": 0.93}, "standard_deviation": {"r²SCAN": 0.13, "HSE06": 0.14, "DD-PBE0": 0.14, "HISS": 0.2, "HSE06, relaxed": 0.13}, "least": {"r²SCAN": 0.88, "HSE06": 0.69, "DD-PBE0": 0.37, "HISS": 0.19, "HSE06, relaxed": 0.67}, "most": {"r²SCAN": 1.31, "HSE06": 1.13, "DD-PBE0": 0.83, "HISS": 0.91, "HSE06, relaxed": 1.08}, "note": "At 9 of those 11 sites it rests on a form that is shallow in r²SCAN, with a filled level over the conduction edge or within 0.3 eV of it, and half or more of such forms ionised in a larger cell of an In–Ga–Zn oxide."}, "the formation energy at charge +1, in eV": {"sites": 12, "mean": {"r²SCAN": -1.47, "HSE06": -1.37, "DD-PBE0": -1.06, "HISS": -1.03, "HSE06, relaxed": -1.31}, "standard_deviation": {"r²SCAN": 0.21, "HSE06": 0.21, "DD-PBE0": 0.21, "HISS": 0.24, "HSE06, relaxed": 0.21}, "least": {"r²SCAN": -1.86, "HSE06": -1.74, "DD-PBE0": -1.44, "HISS": -1.41, "HSE06, relaxed": -1.69}, "most": {"r²SCAN": -1.13, "HSE06": -1.07, "DD-PBE0": -0.76, "HISS": -0.67, "HSE06, relaxed": -1.02}, "HSE06's_mean_by_the_metals": {"In2": "-1.45 at 3 sites", "In2Sn": "-1.34 at 6 sites"}}, "the formation energy at charge −1, in eV": {"sites": 11, "mean": {"r²SCAN": 0.7, "HSE06": 0.5, "DD-PBE0": 0.19, "HISS": 0.21, "HSE06, relaxed": 0.45}, "standard_deviation": {"r²SCAN": 0.2, "HSE06": 0.27, "DD-PBE0": 0.28, "HISS": 0.44, "HSE06, relaxed": 0.27}, "least": {"r²SCAN": 0.25, "HSE06": -0.19, "DD-PBE0": -0.52, "HISS": -0.84, "HSE06, relaxed": -0.23}, "most": {"r²SCAN": 1.0, "HSE06": 0.78, "DD-PBE0": 0.48, "HISS": 0.6, "HSE06, relaxed": 0.72}, "note": "At 9 of those 11 sites it rests on a form that is shallow in r²SCAN, with a filled level over the conduction edge or within 0.3 eV of it, and half or more of such forms ionised in a larger cell of an In–Ga–Zn oxide."}, "the highest filled Kohn–Sham level with over 8% on H, where that is near or over the valence edge, at charge −1, from the conduction edge, in eV": {"sites": 11, "mean": {"r²SCAN": -0.88, "HSE06": -1.68, "DD-PBE0": -2.38, "HISS": -2.51, "HSE06, relaxed": -1.76}, "standard_deviation": {"r²SCAN": 0.25, "HSE06": 0.27, "DD-PBE0": 0.27, "HISS": 0.3, "HSE06, relaxed": 0.26}, "least": {"r²SCAN": -1.17, "HSE06": -1.99, "DD-PBE0": -2.7, "HISS": -2.88, "HSE06, relaxed": -2.07}, "most": {"r²SCAN": -0.48, "HSE06": -1.21, "DD-PBE0": -1.9, "HISS": -1.93, "HSE06, relaxed": -1.37}, "HSE06's_mean_by_the_metals": {"In2": "-1.64 at 3 sites", "InSn": "-1.66 at 7 sites"}, "note": "It leaves out any site whose level is buried in the valence band in one of these methods, and so may be too shallow."}, "the trapped electrons' Kohn–Sham level, where it's the highest filled one, at charge −1, from the conduction edge, in eV": {"sites": 11, "mean": {"r²SCAN": -0.09, "HSE06": -0.6, "DD-PBE0": -1.26, "HISS": -1.11, "HSE06, relaxed": -0.77}, "standard_deviation": {"r²SCAN": 0.2, "HSE06": 0.28, "DD-PBE0": 0.3, "HISS": 0.37, "HSE06, relaxed": 0.23}, "least": {"r²SCAN": -0.34, "HSE06": -0.9, "DD-PBE0": -1.58, "HISS": -1.52, "HSE06, relaxed": -1.03}, "most": {"r²SCAN": 0.21, "HSE06": -0.17, "DD-PBE0": -0.81, "HISS": -0.53, "HSE06, relaxed": -0.46}, "note": "It leaves out any site whose level is buried in the valence band in one of these methods, and so may be too shallow. At 9 of those 11 sites it rests on a form that is shallow in r²SCAN, with a filled level over the conduction edge or within 0.3 eV of it, and half or more of such forms ionised in a larger cell of an In–Ga–Zn oxide."}, "the level (+1/−1) from the conduction edge with H⁻ alone at −1, in eV": {"sites": 11, "mean": {"r²SCAN": 1.66, "HSE06": 1.55, "DD-PBE0": 1.24, "HISS": 1.17, "HSE06, relaxed": 1.49}, "standard_deviation": {"r²SCAN": 0.21, "HSE06": 0.18, "DD-PBE0": 0.18, "HISS": 0.17, "HSE06, relaxed": 0.17}, "least": {"r²SCAN": 1.4, "HSE06": 1.33, "DD-PBE0": 1.02, "HISS": 0.89, "HSE06, relaxed": 1.28}, "most": {"r²SCAN": 2.03, "HSE06": 1.85, "DD-PBE0": 1.54, "HISS": 1.41, "HSE06, relaxed": 1.8}}, "the formation energy at charge −1 with H⁻ alone, in eV": {"sites": 11, "mean": {"r²SCAN": 1.86, "HSE06": 1.73, "DD-PBE0": 1.41, "HISS": 1.31, "HSE06, relaxed": 1.67}, "standard_deviation": {"r²SCAN": 0.33, "HSE06": 0.28, "DD-PBE0": 0.28, "HISS": 0.28, "HSE06, relaxed": 0.27}, "least": {"r²SCAN": 1.46, "HSE06": 1.43, "DD-PBE0": 1.11, "HISS": 1.0, "HSE06, relaxed": 1.35}, "most": {"r²SCAN": 2.54, "HSE06": 2.28, "DD-PBE0": 1.96, "HISS": 1.73, "HSE06, relaxed": 2.22}, "HSE06's_mean_by_the_metals": {"In2": "1.69 at 3 sites", "InSn": "1.76 at 7 sites"}}, "the energy at charge −1 of the hydroxyl beside trapped electrons, over H⁻'s, in eV": {"sites": 10, "mean": {"r²SCAN": -1.16, "HSE06": -1.22, "DD-PBE0": -1.21, "HISS": -1.06, "HSE06, relaxed": -1.2}, "standard_deviation": {"r²SCAN": 0.46, "HSE06": 0.49, "DD-PBE0": 0.5, "HISS": 0.63, "HSE06, relaxed": 0.48}, "least": {"r²SCAN": -1.9, "HSE06": -2.24, "DD-PBE0": -2.25, "HISS": -2.52, "HSE06, relaxed": -2.17}, "most": {"r²SCAN": -0.49, "HSE06": -0.66, "DD-PBE0": -0.63, "HISS": -0.47, "HSE06, relaxed": -0.66}, "note": "At 8 of those 10 sites it rests on a form that is shallow in r²SCAN, with a filled level over the conduction edge or within 0.3 eV of it, and half or more of such forms ionised in a larger cell of an In–Ga–Zn oxide."}, "the barrier of the lowest hop found at charge −1 (H moves among the metals), in eV": {"sites": 8, "mean": {"HSE06": 0.82, "DD-PBE0": 0.82, "HISS": 0.89, "HSE06, relaxed": 0.82}, "standard_deviation": {"HSE06": 0.33, "DD-PBE0": 0.33, "HISS": 0.37, "HSE06, relaxed": 0.33}, "least": {"HSE06": 0.43, "DD-PBE0": 0.43, "HISS": 0.56, "HSE06, relaxed": 0.44}, "most": {"HSE06": 1.26, "DD-PBE0": 1.26, "HISS": 1.38, "HSE06, relaxed": 1.27}, "note": "In r²SCAN the defect would probably ionise first at 4 of them, and the hop is shallow at 3 of them, where a larger cell would probably lower its barrier."}, "log10 of the rate per second of the lowest hop found at charge −1 (H moves among the metals), at 100 °C": {"sites": 8, "mean": {"HSE06": 2.4, "DD-PBE0": 2.3, "HISS": 1.3, "HSE06, relaxed": 2.4}, "standard_deviation": {"HSE06": 4.6, "DD-PBE0": 4.7, "HISS": 5.2, "HSE06, relaxed": 4.6}}, "log10 of the rate per second of the lowest hop found at charge −1 (H moves among the metals), at 250 °C": {"sites": 8, "mean": {"HSE06": 5.5, "DD-PBE0": 5.4, "HISS": 4.7, "HSE06, relaxed": 5.5}, "standard_deviation": {"HSE06": 3.4, "DD-PBE0": 3.4, "HISS": 3.8, "HSE06, relaxed": 3.4}}, "log10 of the rate per second of the lowest hop found at charge −1 (H moves among the metals), at 400 °C": {"sites": 8, "mean": {"HSE06": 7.2, "DD-PBE0": 7.2, "HISS": 6.6, "HSE06, relaxed": 7.2}, "standard_deviation": {"HSE06": 2.7, "DD-PBE0": 2.7, "HISS": 3.0, "HSE06, relaxed": 2.7}}, "the barrier of the lowest hop found at charge +1 (the proton moves to another O), in eV": {"sites": 9, "mean": {"r²SCAN": 0.7, "HSE06": 0.73, "DD-PBE0": 0.73, "HISS": 0.79, "HSE06, relaxed": 0.74}, "standard_deviation": {"r²SCAN": 0.32, "HSE06": 0.35, "DD-PBE0": 0.35, "HISS": 0.41, "HSE06, relaxed": 0.36}, "least": {"r²SCAN": 0.28, "HSE06": 0.24, "DD-PBE0": 0.25, "HISS": 0.24, "HSE06, relaxed": 0.23}, "most": {"r²SCAN": 1.12, "HSE06": 1.19, "DD-PBE0": 1.2, "HISS": 1.37, "HSE06, relaxed": 1.18}}, "log10 of the rate per second of the lowest hop found at charge +1 (the proton moves to another O), at 100 °C": {"sites": 9, "mean": {"r²SCAN": 4.8, "HSE06": 4.3, "DD-PBE0": 4.3, "HISS": 3.4, "HSE06, relaxed": 4.2}, "standard_deviation": {"r²SCAN": 4.0, "HSE06": 4.5, "DD-PBE0": 4.5, "HISS": 5.2, "HSE06, relaxed": 4.5}}, "log10 of the rate per second of the lowest hop found at charge +1 (the proton moves to another O), at 250 °C": {"sites": 9, "mean": {"r²SCAN": 7.1, "HSE06": 6.8, "DD-PBE0": 6.8, "HISS": 6.2, "HSE06, relaxed": 6.7}, "standard_deviation": {"r²SCAN": 2.8, "HSE06": 3.1, "DD-PBE0": 3.1, "HISS": 3.7, "HSE06, relaxed": 3.2}}, "log10 of the rate per second of the lowest hop found at charge +1 (the proton moves to another O), at 400 °C": {"sites": 9, "mean": {"r²SCAN": 8.5, "HSE06": 8.2, "DD-PBE0": 8.2, "HISS": 7.7, "HSE06, relaxed": 8.1}, "standard_deviation": {"r²SCAN": 2.1, "HSE06": 2.4, "DD-PBE0": 2.4, "HISS": 2.8, "HSE06, relaxed": 2.4}}}